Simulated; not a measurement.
{"formula": "La3CoAl2O9", "space_group": "P-3m1", "property": "band gap", "method": {"name": "HSE06, without phonons or spin–orbit coupling, but for the values that name the coupling", "program": "dft", "known_error": "In our tests on eight compounds of Cr, Fe, Co or Ni without moments, HSE06's gap was always wider than the measured one, by 0.5 to 2.3 eV, about as much as it lay above plain r²SCAN's."}, "notes": ["If this gap lies between the filled and the empty d levels of Co, HSE06 may overstate it, since in pyrite it sets such levels over 1 eV farther apart than GW does (Zhang and Jiang, 2021, Front. Chem. 9, 747972).", "HSE06's band edges were sought on its k-mesh, at points where the ground state's bands lie at or near their edges, and where its own levels pointed to a narrower gap. So a place that symmetry doesn't fix is usually taken from those bands, and is only rough.", "Coordinates of k are in the reciprocal axes of the conventional cell."], "values": {"band_gap_eV": 4.38, "gap_type": "indirect, but nearly direct", "valence_top_at": "near k = (0.17, 0.21, 0.48)", "conduction_bottom_at": "L", "least_direct_gap_eV": 4.4, "least_direct_gap_at": "L", "band_gap_with_spin_orbit_eV": 4.37}, "structure": {"cell": {"a": 5.355, "c": 6.561}, "sites": [["La", "1a", 0, 0, 0], ["La", "2d", "1/3", "2/3", 0.3386], ["Co", "1b", 0, 0, 0.5], ["Al", "2d", "1/3", "2/3", 0.8378], ["O", "3e", 0.5, 0, 0], ["O", "6i", 0.1676, 0.8324, 0.6678]], "relaxed_in": "r²SCAN+U (U = 2.3 eV on Co)", "starting_structure": "a calculated one from the Alexandria database"}, "ground_state": {"method": "r²SCAN+U", "program": "dft", "energy_above_hull_meV_per_atom": 3, "band_gap_eV": 3.02, "magnetic_order": "none"}, "notes_on_the_results": {"notes": ["The gap with spin–orbit coupling is HSE06's, less the 0.01 eV that the coupling takes from the gap in r²SCAN on this structure."]}, "run_times": {"this_property": ["HSE06 single point with band energies (15 atoms, 36 k-points, bands at 4 k-points): 14 s on 16 vCPUs (AMD EPYC).", "r²SCAN single point, 2 runs (15 atoms): 8 s (72 k-points) and 11 s (288 k-points) on 4 vCPUs (AMD EPYC).", "r²SCAN single point with band energies, 3 runs (15 atoms, 72 k-points): from 13 s (bands at 45 k-points) to 15 s (bands at 78 k-points) on 4 vCPUs (AMD EPYC), summing to 42 s.", "r²SCAN+SOC single point with band energies (15 atoms, 72 k-points, with a search for the band edges over many further k-points): 12 s on 16 vCPUs (AMD EPYC).", "Together these used 11 vCPU-minutes.", "Of these, the runs added for a hybrid functional (methods run: HSE06) used 3.7 vCPU-minutes.", "Of these, the runs added for a study of the band edges with spin–orbit coupling (methods run: r²SCAN, r²SCAN+SOC) used 7.3 vCPU-minutes.", "A calculation may also rest on runs that weren't added for it."]}}